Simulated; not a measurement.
{"formula": "Pb4O(PO4)2", "space_group": "P2_1/c", "property": "elastic stiffness", "method": {"name": "r²SCAN, from the stresses under strains of about 1% with the atoms relaxed, at 0 K", "program": "dft", "known_error": "In our tests of r²SCAN on semiconductors and insulators without moments, the bulk modulus was typically 6% from the measured one (167 crystals), and the shear modulus 4%, mostly too high (57)."}, "notes": ["The constants are the independent ones, in Voigt's notation, with x along a and y in the plane of a and b.", "The first three moduli are a polycrystal's, as Hill's means of Reuss's and Voigt's bounds, and they give the sound speeds and the Debye temperature. The hydrostatic bulk modulus is a single crystal's, in the limit of zero pressure. The minimum conductivity is Cahill's estimate of what vibrations alone would carry in the same solid fully disordered, at high temperature, and isn't the crystal's.", "An elastically stable crystal can still have unstable vibrations.", "The values leave out spin–orbit coupling.", "The remaining notes are on the crystal's structure and ground state.", "The gap in r²SCAN is typically 20 to 30% too narrow, by our tests.", "With spin–orbit coupling a gap in r²SCAN is usually too narrow, so it needn't be nearer the real one than the gap without."], "caution": "The crystal's structure or ground state is in some doubt; see the notes after the results.", "structure": {"cell": {"a": 9.498, "b": 7.172, "c": 14.604, "beta": 104.48}, "sites": [["Pb", "4e", 0.0355, 0.1998, 0.3516], ["Pb", "4e", 0.2827, 0.5138, 0.6123], ["Pb", "4e", 0.3144, 0.5027, 0.0849], ["Pb", "4e", 0.3263, 0.7281, 0.3315], ["P", "4e", 0.0324, 0.7065, 0.4028], ["P", "4e", 0.3689, 0.2338, 0.8136], ["O", "4e", 0.0279, 0.005, 0.11], ["O", "4e", 0.0669, 0.7254, 0.8089], ["O", "4e", 0.0801, 0.1684, 0.5702], ["O", "4e", 0.1805, 0.7149, 0.4762], ["O", "4e", 0.2322, 0.7111, 0.1735], ["O", "4e", 0.2544, 0.1016, 0.838], ["O", "4e", 0.2932, 0.0779, 0.2811], ["O", "4e", 0.4277, 0.1438, 0.7336], ["O", "4e", 0.5009, 0.7409, 0.0999]], "relaxed_in": "r²SCAN", "starting_structure": "a measured one from the Crystallography Open Database"}, "values": {"bulk_modulus_GPa": 33.2, "shear_modulus_GPa": 22.4, "young_modulus_GPa": 54.8, "poisson_ratio": 0.23, "elastically_stable": true, "elastic_constants_GPa": {"C11": 84.2, "C12": 18.1, "C13": 13.7, "C22": 80.4, "C23": 14.9, "C33": 50.2, "C44": 21.0, "C55": 12.9, "C66": 28.8, "C15": -0.8, "C25": 1.0, "C35": 2.0, "C46": 3.8}, "density_g_per_cm3": 7.14, "hydrostatic_bulk_modulus_GPa": 32.2, "bulk_modulus_bounds_GPa": [32.2, 34.2], "shear_modulus_bounds_GPa": [21.0, 23.7], "universal_anisotropy_index": 0.73, "bulk_over_shear_modulus": 1.49, "young_moduli_along_x_y_z_GPa": [77.7, 73.5, 45.8], "linear_compressibilities_along_x_y_z_per_TPa": [7.62, 7.86, 15.6], "longitudinal_sound_speed_km_per_s": 2.97, "transverse_sound_speed_km_per_s": 1.77, "mean_sound_speed_km_per_s": 1.96, "debye_temperature_K": 231, "minimum_lattice_thermal_conductivity_W_per_m_K": 0.57}, "ground_state": {"method": "r²SCAN", "program": "dft", "energy_above_hull_meV_per_atom": 0, "magnetic_order": "none"}, "notes_on_the_results": {"notes": ["The remaining notes are on the crystal's structure and ground state.", "The ground state's band edges weren't searched for again with spin–orbit coupling, so its gap with that may be too wide."]}, "run_times": {"this_property": ["r²SCAN relaxation in a fixed cell for the elastic constants, 9 runs (60 atoms, 18 k-points): from 31 s (1 step) to 3.3 min (9 steps) on 16 vCPUs, summing to 15 min."]}}